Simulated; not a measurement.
{"series": "Guests making the same hops into vacancies of amorphous TiN, in which only the guest changes", "guest": "Pt", "host": "amorphous TiN", "what": "One Pt atom on a site of Ti, hopping into a vacancy of that site's element beside it. A real glass needn't diffuse by vacancies, which can close up, above all when it's warm.", "method": "Plane-wave PAW DFT in our DFT code, in neutral cells at the host's own lattice, with a Gaussian smearing of 0.1 eV and no vibrational terms. r²SCAN relaxed the atoms to about 0.025 eV/Å, and ran climbing-image elastic bands to 0.06, at the one k-point (¼, ¼, ¼) and without the program's default test that a top has only one unstable direction. Its energies are single points with a search for lower electronic states, on a shifted 2×2×2 mesh, with a smooth cutoff centred on 570 eV, and are extrapolated to no smearing. PBEsol and RPBE have the same structures, scaled to the host's volume in that functional, with no relaxation or search of their own, so a very low barrier can come out negative. They start from r²SCAN's state, or for a foreign guest from V to Ni afresh, with a moment on it.", "search": "The learned potential PET-MAD-S 1.6 tried 16 random vacancies, each with up to three of its nearest like atoms. 15 stayed open at both ends of a hop with a barrier, and each took its easiest such hop. r²SCAN ran 8 of them for the host's own atom, and these are among those that it confirmed. So they aren't a fair sample of all its sites, and probably favour that atom over a guest. A guest starts from that atom's band. The potential also relaxed three bowed paths for it, and r²SCAN ran the lowest that went another way, if that was about as low. Other neighbours' hops, and the vacancy's way back round the guest, weren't tried.", "definitions": "The substitution energy is that of exchanging a host atom for the guest, with both elements as reservoirs. It and the binding count from any lower state to which the host relaxed once its atom was put back (host_settled_by_eV). A vacancy's formation energy is against its own element too. The binding is positive where the guest makes the vacancy cheaper to form. The barrier is the path's top over its start. The activation over the host's own atom is the guest's barrier, less that atom's on the same hop and less the binding. An element's reference is its crystal, relaxed in each functional: face-centred cubic Pt; hexagonal close-packed Ti. A rate is (kT/h) exp(−barrier/kT), with that prefactor assumed, for a guest that is already at the start. It ignores the hop back, and so is no rate of diffusion. Neighbours lie within 0.45 Å of the sum of the two covalent radii. Charges and volumes are Bader's, and are null where the program warned of unstable basins at or beside the guest, and for Be, whose charges proved erratic. Moments are Hirshfeld's, and in a host that is otherwise no magnet a small one on the cell alone may be an artefact. atoms_near lists those within 3.6 Å of the guest, by their x, y and z from it in Å. band is at the one k-point, and gives each image's distance of the guest from its start in Å, and its energy in eV. Of the other bands, an unfinished one was usually stopped as too high, so its top is no saddle, and one to no well ends under 0.05 eV below its top. band's_warnings are the program's own codes. estimated_change_at_a_relaxed_volume_eV comes from the pressures and the bulk modulus, and isn't included in any value.", "lab_check": "This sort of host hasn't been checked. In metallic glasses, changes between guests in the main method's mean activation over the host's own atom missed those in measured activation energies of diffusion by 105% of their size.", "known_errors": "Sites differ, and one guest's barriers in one host scatter by a median 60% of their mean. A missed path leaves a barrier too high. Twice as many bowed paths from another seed moved 48 barriers by a mean of 0.000 eV (0.0% of their mean size). Going from the one k-point to the mesh moved 1309 barriers of voids and vacancies by a mean of 0.05 eV (5% of their mean size), and a 3×3×3 mesh then moved 16 voids' barriers by a mean of 0.02 eV (1% of their mean size). VASP's r²SCAN, on the same structures, differed from 23 barriers by a mean of 0.005 eV (0.5% of their mean size). The test of a top's order left 13 voids' barriers unchanged, 12 of them in metallic glasses. Three more, in trial cells of nitrides, gave no comparison, as the repeat found a lower start. No larger cell was tried.", "the_host": {"cells": "2 periodic cells with no surface, chosen from four or five for a low energy and no strong Bragg peak, though so small a cell can be partly ordered or demixed. Learned potentials quenched them from the melt (PET-MAD-S 1.6 at about 700 and 2000 K/ps), with springs to keep hot anions from pairing. The learned PET-MAD-S 1.6 annealed each briefly and kept whichever of 340 or more local disturbances, swaps of unlike atoms among them, lowered it, and r²SCAN relaxed it to about zero stress. Such a glass can still settle further, and a deposited film can be more porous, less pure or crystalline.", "atoms_in_a_cell": {"N": 60, "Ti": 60}, "in_r²SCAN_without_spin": {"density_g_cm3": 4.77, "one_cell's_rough_bulk_modulus_GPa": 200, "states_at_the_Fermi_level_per_eV_and_atom": 0.4, "mean_Bader_charges_e": {"N": -1.73, "Ti": 1.73}}}, "over_the_hops": {"on_Ti_sites": {"substitution_energy_eV": {"count": 4, "mean": {"r²SCAN": 3.23, "PBEsol": 3.5, "RPBE": 2.98}, "r²SCAN's_range": [2.68, 3.71], "r²SCAN's_standard_error": 0.22, "methods'_agreement_beyond_0.05_eV": {"on_each_member's_sign": {"agree": 4, "disagree": 0}, "on_each_pair's_order": {"agree": 6, "disagree": 0}}}, "binding_to_the_vacancy_eV": {"count": 1, "mean": {"r²SCAN": 0.02, "PBEsol": 0.01, "RPBE": 0.06}, "methods'_agreement_beyond_0.05_eV": {"on_each_member's_sign": {"agree": 0, "disagree": 0, "too_close_to_tell": 1}}}, "barrier_eV": {"count": 4, "mean": {"r²SCAN": 0.54, "PBEsol": 0.39, "RPBE": 0.47}, "r²SCAN's_range": [0.08, 1.16], "r²SCAN's_standard_error": 0.24, "methods'_agreement_beyond_0.05_eV": {"on_each_member's_sign": {"agree": 3, "disagree": 0, "too_close_to_tell": 1}, "on_each_pair's_order": {"agree": 6, "disagree": 0}}}, "activation_over_the_host's_own_atom_eV": {"count": 1, "mean": {"r²SCAN": -0.46, "PBEsol": -0.71, "RPBE": -0.31}, "methods'_agreement_beyond_0.05_eV": {"on_each_member's_sign": {"agree": 1, "disagree": 0}}}}}, "hops": [{"hop": 1, "cell": 1, "between_sites_of": "Ti", "left_the_site": "With no vacancy beside it, the guest slid 1.1 Å off the site.", "no_binding": "The guest's places with and without the vacancy are 2.1 Å apart, so the difference between two sites would count as binding.", "doubts": ["At the start, the guest lies over 1 Å from its place in the hop of the host's own atom."], "barrier_eV": {"r²SCAN": 0.08, "PBEsol": 0.0, "RPBE": 0.03}, "end_over_start_eV": {"r²SCAN": -1.34, "PBEsol": -1.09, "RPBE": -1.23}, "substitution_energy_eV": {"r²SCAN": 3.41, "PBEsol": 3.59, "RPBE": 3.06}, "barrier_of_the_host's_own_atom_eV": {"r²SCAN": 0.94, "PBEsol": 0.95, "RPBE": 0.81}, "log10_of_the_hop's_rate_per_s": {"100 °C": {"r²SCAN": 11.9, "PBEsol": 12.8, "RPBE": 12.5, "spread": 0.9}, "400 °C": {"r²SCAN": 12.6, "PBEsol": 13.1, "RPBE": 12.9, "spread": 0.5}}, "in_r²SCAN": {"with_no_vacancy": {"distance_from_the_site_Å": 1.1, "neighbours": {"N": {"count": 3, "shortest_Å": 1.96, "mean_Å": 2.07}, "Ti": {"count": 9, "shortest_Å": 2.55, "mean_Å": 2.86}}, "charge_e": -0.31, "volume_Å³": 18.8, "moment_μB": 0.0}, "at_the_start": {"neighbours": {"N": {"count": 3, "shortest_Å": 1.98, "mean_Å": 2.11}, "Ti": {"count": 6, "shortest_Å": 2.61, "mean_Å": 2.9}}, "charge_e": 0.0, "volume_Å³": 20.2, "moment_μB": 0.0, "atoms_near": "N 1.77 -0.65 -0.61; N -1.66 -0.31 1.17; N 0.25 2.16 0.72; Ti 0.60 -2.52 -0.37; Ti -1.21 1.44 1.87; Ti -2.80 0.36 -0.53; Ti -0.73 -0.95 -2.62; N -1.76 0.85 -2.18; N -0.19 -2.74 1.40; Ti -1.97 -2.38 0.53; Ti 2.84 0.90 -1.23; N -1.11 -2.72 -1.38; N -2.49 2.20 0.39; N 1.95 -0.88 2.66; Ti 3.20 -0.92 1.03"}, "at_the_top": {"neighbours": {"N": {"count": 3, "shortest_Å": 1.97, "mean_Å": 2.12}, "Ti": {"count": 6, "shortest_Å": 2.67, "mean_Å": 2.96}}, "charge_e": -0.03, "volume_Å³": 21.3, "moment_μB": 0.0}, "moving_most_across_the_top": "the guest", "at_the_end": {"neighbours": {"N": {"count": 2, "shortest_Å": 2.21, "mean_Å": 2.22}, "Ti": {"count": 7, "shortest_Å": 2.54, "mean_Å": 2.82}}, "charge_e": -0.91, "volume_Å³": 22.6, "moment_μB": 0.0}, "jump_Å": 1.95, "neighbours_left_behind": 6, "other_atoms_that_moved_over_1_Å": [], "band": [[0.0, 0.0], [0.3, 0.1], [0.8, -0.09], [1.0, -0.09], [1.4, -0.84], [1.7, -1.14], [1.9, -1.23]], "other_bands'_tops_eV": ["0.10"], "moved_with_spin": false, "rise_in_the_cell's_pressure_from_start_to_top_GPa": -0.03, "estimated_change_at_a_relaxed_volume_eV": {"barrier": 0.0}}, "notes_on_the_results": {"doubts": ["At the end, a host atom lies over 1 Å from its place in the hop of the host's own atom."]}}, {"hop": 2, "cell": 1, "between_sites_of": "Ti", "barrier_eV": {"r²SCAN": 0.61, "PBEsol": 0.45, "RPBE": 0.55}, "end_over_start_eV": {"r²SCAN": 0.23, "PBEsol": 0.25, "RPBE": 0.2}, "substitution_energy_eV": {"r²SCAN": 2.68, "PBEsol": 3.07, "RPBE": 2.47}, "binding_to_the_vacancy_eV": {"r²SCAN": 0.02, "PBEsol": 0.01, "RPBE": 0.06}, "activation_over_the_host's_own_atom_eV": {"r²SCAN": -0.46, "PBEsol": -0.71, "RPBE": -0.31}, "barrier_of_the_host's_own_atom_eV": {"r²SCAN": 1.05, "PBEsol": 1.15, "RPBE": 0.8}, "vacancy's_formation_energy_with_no_guest_eV": {"r²SCAN": 2.95, "PBEsol": 3.41, "RPBE": 2.58}, "log10_of_the_hop's_rate_per_s": {"100 °C": {"r²SCAN": 4.6, "PBEsol": 6.8, "RPBE": 5.5, "spread": 2.2}, "400 °C": {"r²SCAN": 8.5, "PBEsol": 9.8, "RPBE": 9.0, "spread": 1.3}}, "in_r²SCAN": {"with_no_vacancy": {"distance_from_the_site_Å": 0.8, "neighbours": {"N": {"count": 2, "shortest_Å": 2.04, "mean_Å": 2.05}, "Ti": {"count": 9, "shortest_Å": 2.59, "mean_Å": 2.97}}, "charge_e": -0.42, "volume_Å³": 21.0, "moment_μB": 0.0}, "at_the_start": {"neighbours": {"N": {"count": 2, "shortest_Å": 2.03, "mean_Å": 2.08}, "Ti": {"count": 8, "shortest_Å": 2.6, "mean_Å": 2.98}}, "charge_e": -0.32, "volume_Å³": 21.8, "moment_μB": 0.0, "atoms_near": "N 0.39 1.31 -1.50; N -0.07 -1.71 1.26; Ti 1.88 -1.73 0.47; N -1.00 -1.44 -1.96; Ti 1.67 1.87 0.95; Ti 2.29 0.42 -1.56; Ti -1.36 1.35 2.32; Ti -0.33 0.25 -3.02; Ti -1.26 -2.77 -0.35; N -2.51 1.66 0.74; N 0.75 1.42 2.81; N 3.27 -0.24 0.05; N -2.93 -1.50 0.42; Ti -1.96 -1.69 2.08; Ti 0.89 -1.07 3.04; Ti 0.58 -2.49 -2.42; Ti 1.07 3.18 -1.27"}, "at_the_top": {"neighbours": {"N": {"count": 3, "shortest_Å": 2.01, "mean_Å": 2.11}, "Ti": {"count": 6, "shortest_Å": 2.79, "mean_Å": 3.08}}, "charge_e": 0.03, "volume_Å³": 23.4, "moment_μB": 0.0, "atoms_near": "N -1.06 0.21 1.69; N 2.08 -0.24 -0.23; N -0.45 -0.12 -2.17; Ti -2.26 -0.47 -1.57; Ti 1.17 -1.35 -2.26; Ti 2.55 1.70 -0.41; Ti -2.28 -1.22 1.73; N 0.57 -2.94 -1.03; Ti 0.11 -0.09 3.25; N -0.90 3.05 0.70; N 1.09 2.59 -1.84; Ti -1.50 2.04 2.23; Ti 0.51 1.35 -3.14; N -1.47 -2.97 1.28; Ti 3.11 0.24 1.73"}, "moving_most_across_the_top": "the guest", "at_the_end": {"neighbours": {"N": {"count": 2, "shortest_Å": 2.0, "mean_Å": 2.06}, "Ti": {"count": 6, "shortest_Å": 2.44, "mean_Å": 2.97}}, "charge_e": -0.14, "volume_Å³": 22.8, "moment_μB": 0.0}, "jump_Å": 3.03, "neighbours_left_behind": 9, "other_atoms_that_moved_over_1_Å": [], "band": [[0.0, 0.0], [0.3, 0.17], [1.0, 0.45], [1.7, 0.02], [1.9, 0.19], [2.3, 0.59], [2.8, 0.35], [3.0, 0.25]], "other_bands'_tops_eV": ["0.59"], "moved_with_spin": false, "rise_in_the_cell's_pressure_from_start_to_top_GPa": -0.46, "estimated_change_at_a_relaxed_volume_eV": {"barrier": 0.03}}}, {"hop": 3, "cell": 2, "between_sites_of": "Ti", "no_binding": "The guest's places with and without the vacancy are 1.4 Å apart, so the difference between two sites might count as binding.", "doubts": ["At the start, the guest lies over 1 Å from its place in the hop of the host's own atom."], "barrier_eV": {"r²SCAN": 1.16, "PBEsol": 0.9, "RPBE": 1.09}, "end_over_start_eV": {"r²SCAN": 0.95, "PBEsol": 0.74, "RPBE": 0.92}, "substitution_energy_eV": {"r²SCAN": 3.71, "PBEsol": 4.05, "RPBE": 3.47}, "barrier_of_the_host's_own_atom_eV": {"r²SCAN": 2.2, "PBEsol": 2.26, "RPBE": 1.92}, "vacancy's_formation_energy_with_no_guest_eV": {"r²SCAN": 2.98, "PBEsol": 3.53, "RPBE": 2.64}, "log10_of_the_hop's_rate_per_s": {"100 °C": {"r²SCAN": -2.8, "PBEsol": 0.7, "RPBE": -1.8, "spread": 3.5}, "400 °C": {"r²SCAN": 4.4, "PBEsol": 6.4, "RPBE": 5.0, "spread": 2.0}}, "in_r²SCAN": {"with_no_vacancy": {"distance_from_the_site_Å": 0.7, "neighbours": {"N": {"count": 2, "shortest_Å": 1.96, "mean_Å": 2.0}, "Ti": {"count": 8, "shortest_Å": 2.56, "mean_Å": 2.9}}, "charge_e": -0.15, "volume_Å³": 18.4, "moment_μB": 0.0}, "at_the_start": {"neighbours": {"N": {"count": 3, "shortest_Å": 2.02, "mean_Å": 2.07}, "Ti": {"count": 6, "shortest_Å": 2.67, "mean_Å": 2.96}}, "charge_e": 0.04, "volume_Å³": 20.6, "moment_μB": 0.0, "cell's_moment_μB": 0.8}, "at_the_top": {"neighbours": {"N": {"count": 5, "shortest_Å": 2.07, "mean_Å": 2.18}, "Ti": {"count": 9, "shortest_Å": 2.7, "mean_Å": 3.05}}, "charge_e": 0.46, "volume_Å³": 16.1, "moment_μB": 0.0, "atoms_near": "N 0.24 1.97 -0.58; N -1.06 -0.42 -1.77; N 0.95 0.38 1.87; N -0.81 -1.58 1.22; N 1.52 -1.29 -1.37; Ti -1.03 0.77 2.38; Ti -1.64 2.20 -0.10; Ti 1.49 2.16 0.94; Ti -0.23 -2.21 -1.95; Ti -2.77 -0.09 -1.17; N -2.82 0.64 0.88; Ti 0.40 -1.48 2.89; Ti 3.17 -0.66 -0.69; Ti -2.72 -1.33 1.40; Ti 1.66 -2.93 -0.12; N 3.20 1.11 0.61; N -1.32 2.73 1.95"}, "moving_most_across_the_top": "N, 2.2 Å from the guest", "at_the_end": {"neighbours": {"N": {"count": 5, "shortest_Å": 2.05, "mean_Å": 2.17}, "Ti": {"count": 9, "shortest_Å": 2.73, "mean_Å": 3.01}}, "charge_e": 0.49, "volume_Å³": 15.7, "moment_μB": 0.0}, "jump_Å": 1.43, "neighbours_left_behind": 2, "other_atoms_that_moved_over_1_Å": ["N 1.2"], "band": [[0.0, 0.0], [0.6, 0.47], [1.1, 0.56], [1.2, 0.53], [1.2, 0.91], [1.4, 1.17], [1.5, 1.03], [1.4, 0.95]], "moved_with_spin": false, "rise_in_the_cell's_pressure_from_start_to_top_GPa": -0.89, "estimated_change_at_a_relaxed_volume_eV": {"barrier": 0.04}}}, {"hop": 4, "cell": 2, "between_sites_of": "Ti", "no_binding": "The guest's places with and without the vacancy are 1.3 Å apart, so the difference between two sites might count as binding.", "barrier_eV": {"r²SCAN": 0.3, "PBEsol": 0.22, "RPBE": 0.2}, "end_over_start_eV": {"r²SCAN": -0.72, "PBEsol": -0.71, "RPBE": -0.7}, "substitution_energy_eV": {"r²SCAN": 3.14, "PBEsol": 3.28, "RPBE": 2.93}, "barrier_of_the_host's_own_atom_eV": {"r²SCAN": 1.16, "PBEsol": 1.21, "RPBE": 1.05}, "vacancy's_formation_energy_with_no_guest_eV": {"r²SCAN": 2.35, "PBEsol": 2.69, "RPBE": 1.91}, "log10_of_the_hop's_rate_per_s": {"100 °C": {"r²SCAN": 8.9, "PBEsol": 9.9, "RPBE": 10.1, "spread": 1.2}, "400 °C": {"r²SCAN": 10.9, "PBEsol": 11.5, "RPBE": 11.6, "spread": 0.7}}, "host_settled_by_eV": {"r²SCAN": 0.24}, "in_r²SCAN": {"with_no_vacancy": {"distance_from_the_site_Å": 0.6, "neighbours": {"N": {"count": 3, "shortest_Å": 2.07, "mean_Å": 2.14}, "Ti": {"count": 7, "shortest_Å": 2.64, "mean_Å": 2.87}}, "charge_e": -0.22, "volume_Å³": 21.4, "moment_μB": 0.0}, "at_the_start": {"neighbours": {"N": {"count": 3, "shortest_Å": 1.99, "mean_Å": 2.11}, "Ti": {"count": 5, "shortest_Å": 2.55, "mean_Å": 2.75}}, "charge_e": -0.04, "volume_Å³": 21.1, "moment_μB": 0.0, "cell's_moment_μB": 1.2, "atoms_near": "N -0.13 -0.75 -1.84; N -0.05 0.07 2.12; N -0.28 2.21 -0.05; Ti -0.39 -1.83 1.72; N 2.32 0.67 -1.03; Ti -0.63 1.85 1.85; Ti -2.34 -1.01 -0.97; Ti -0.10 -2.58 -1.03; Ti 1.85 -0.90 -2.18; N -1.73 -2.55 0.12; N 0.64 -3.37 0.69; Ti 1.29 3.25 0.30"}, "at_the_top": {"neighbours": {"N": {"count": 3, "shortest_Å": 1.96, "mean_Å": 2.14}, "Ti": {"count": 5, "shortest_Å": 2.59, "mean_Å": 2.84}}, "charge_e": -0.06, "volume_Å³": 22.2, "moment_μB": 0.0, "atoms_near": "N 0.11 -1.07 -1.64; N -0.07 1.99 0.30; N 0.11 -0.16 2.45; Ti -2.13 -1.30 -0.71; N 2.48 0.39 -0.74; Ti -0.43 1.62 2.18; Ti -0.18 -2.00 1.97; Ti 0.11 -2.85 -0.79; Ti 2.08 -1.17 -1.93; N -1.51 -2.79 0.38; Ti 1.51 3.04 0.62"}, "moving_most_across_the_top": "the guest", "at_the_end": {"neighbours": {"N": {"count": 3, "shortest_Å": 2.02, "mean_Å": 2.17}, "Ti": {"count": 7, "shortest_Å": 2.52, "mean_Å": 2.96}}, "charge_e": -0.16, "volume_Å³": 20.0, "moment_μB": 0.0}, "jump_Å": 2.38, "neighbours_left_behind": 4, "other_atoms_that_moved_over_1_Å": [], "band": [[0.0, 0.0], [0.2, 0.05], [0.4, 0.2], [0.7, 0.02], [1.1, -0.09], [1.3, -0.05], [1.8, -0.21], [2.0, -0.4], [2.2, -0.62], [2.4, -0.83]], "other_bands'_tops_eV": ["0.22"], "moved_with_spin": false, "rise_in_the_cell's_pressure_from_start_to_top_GPa": 0.13, "estimated_change_at_a_relaxed_volume_eV": {"barrier": -0.01}}}], "run_times": ["r²SCAN relaxations and elastic bands in our DFT code, for a hop into a vacancy, 4 runs (119 atoms): 20 to 43 s each on one H200.", "searches for lower electronic states, and single points in r²SCAN, PBEsol and RPBE, in our DFT code, 6 runs (119 to 120 atoms): 42 to 143 s each on one H200.", "a search for paths on the learned potential PET-MAD-S 1.6, 4 runs (119 atoms): 452 to 649 s each on 4 vCPUs (AMD EPYC).", "r²SCAN relaxations and elastic bands in our DFT code, for a hop into a vacancy, 4 runs (119 atoms): 918 to 3,129 s each on 16 vCPUs (AMD EPYC, Intel Xeon 6975P-C).", "searches for lower electronic states, and single points in r²SCAN, PBEsol and RPBE, in our DFT code, 9 runs (119 to 120 atoms): 670 to 6,135 s each on 16 vCPUs (AMD EPYC, AMD EPYC 9755, Intel Xeon, Intel Xeon 6975P-C).", "r²SCAN relaxations in our DFT code, of a guest on the host's site, 4 runs (120 atoms): 147 to 204 s each on 8 vCPUs (AMD EPYC).", "r²SCAN relaxation of an element's crystal in our DFT code, 2 runs (1 to 2 atoms): 10 to 26 s each on 8 vCPUs (AMD EPYC).", "PBEsol relaxation of an element's crystal in our DFT code, 2 runs (1 to 2 atoms): 7 to 22 s each on 8 vCPUs (AMD EPYC).", "RPBE relaxation of an element's crystal in our DFT code, 2 runs (1 to 2 atoms): 7 to 21 s each on 8 vCPUs (AMD EPYC)."]}